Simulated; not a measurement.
{"material": "amorphous Hf₈₄Sr₁₆ oxide", "family": "amorphous high-κ oxides", "design": {"base": "Hf", "second": "Sr", "second_percent": 16, "third": null, "third_percent": 0, "fourth": null, "fourth_percent": 0, "nitrogen": 0}, "nominal_atomic_percent": {"Hf": 29.58, "O": 64.79, "Sr": 5.63}, "method": "One cell of this glass, which learned potentials quenched from the melt and DFT then relaxed. One cell's values scatter about the glass's. Springs kept the hot anions from pairing. So fast a quench leaves more disorder than a real glass has, and the composition may really crystallise or unmix. VASP then calculated the cells in r²SCAN+rVV10 at one k-point, without spin. A cell counts as relaxed if no force is over 0.15 eV/Å. A learned potential proposes how the ions follow a strain or a field, and directions in which it slides are pinned. That can leave one cell's modulus a fifth too high. The moduli are Voigt's averages, an upper bound. Neighbours are counted within 1.32 times the cation's usual distance to its three nearest anions, and their means are over the cations. The mean bond length averages each kind of bond's median. The formation energy is from the elements' crystals and molecules, whose runs had their own cutoff and k-meshes, with no correction. The electrons' responses are plain r²SCAN's. The spectrum is of independent electrons on a finer mesh, with the empty bands raised by HSE06's shift. Tauc's line is fitted where α is 30,000 to 200,000 per cm, and no gap is given where it ends well below the cells' lowest transitions. The index is at 633 nm, from ε∞ in a finite field, with that spectrum's dispersion.", "check_against_measurements": {"summary": "Against measurements on dense films and bulk glasses of oxides and oxynitrides, this method's mean error, and its root-mean-square error in a change, were: density 1% low and 5% (45 cases); Young's modulus 18% low and 21% (29 cases); index 1% high and 3% (34 cases); dielectric constant κ 3% low and 37% (76 cases); Tauc gap 13% low and 23% (31 cases, and 1 with no value). Over amorphous materials of all sorts, they were 1% high and 2% for 50 bond lengths, and 1% high and 13% for 53 coordination numbers. No formation energy or thermal conductivity was compared.", "properties": {"density": {"bar": "met", "least_change_taken_as_resolved": "12%"}, "Young's modulus": {"bar": "missed, with an error in a change of 21% (23% among films), against a bar of 11% and 64% for predicting no change", "least_change_taken_as_resolved": "26%"}, "refractive index": {"bar": "missed, with an error in a change of 4.1% among films, against a bar of 3.5% and 19% for predicting no change", "least_change_taken_as_resolved": "7%"}, "dielectric constant κ": {"bar": "missed, with an error in a change of 37% (45% among films), against a bar of 15% and 90% for predicting no change", "least_change_taken_as_resolved": "57%"}, "Tauc gap": {"bar": "missed, with an error in a change of 23%, against a bar of 9% and 39% for predicting no change", "least_change_taken_as_resolved": "26%"}, "mean bond length": {"bar": "missed, with an error in a change of 2.7% among films, against a bar of 2% and 22% for predicting no change", "least_change_taken_as_resolved": "4%"}, "mean coordination number": {"bar": "missed, with an error in a change of 13% (15% among films), against a bar of 10% and 69% for predicting no change", "least_change_taken_as_resolved": "17%"}}}, "atoms_in_the_cell": {"Hf": 30, "O": 65, "Sr": 5}, "density_g_per_cm3": 8.704, "youngs_modulus_gpa": 146.489, "mean_coordination": 6.486, "mean_bond_length_angstrom": 2.189, "formation_energy_ev_per_atom": -3.703, "bulk_modulus_gpa": 126.345, "shear_modulus_gpa": 56.05, "failures": [], "structure_from_the_learned_potential": {"cubic_cell_side_angstrom": 11.018, "positions_angstrom": {"Hf": [[4.601, 9.015, 7.838], [5.857, 9.586, 4.727], [7.836, 0.013, 7.744], [1.044, 7.369, 2.667], [7.664, 4.472, 1.433], [4.592, 0.207, 10.393], [2.271, 0.362, 7.279], [2.022, 4.44, 2.547], [5.538, 5.834, 9.342], [1.952, 6.221, 10.343], [8.199, 7.684, 7.34], [7.713, 4.301, 7.345], [6.823, 9.02, 10.301], [6.111, 0.544, 2.222], [7.782, 1.52, 4.938], [8.444, 1.524, 10.618], [10.29, 4.257, 10.64], [5.426, 3.787, 4.336], [0.286, 5.444, 7.583], [5.069, 2.304, 7.821], [2.458, 2.991, 5.846], [5.037, 3.234, 0.653], [10.442, 1.593, 2.183], [10.389, 2.138, 7.87], [10.433, 9.352, 5.183], [7.259, 6.745, 4.381], [8.963, 9.524, 2.479], [9.683, 7.599, 10.908], [0.645, 0.037, 10.648], [0.717, 8.628, 8.121]], "O": [[3.27, 3.733, 4.031], [10.551, 8.33, 1.616], [5.88, 10.123, 0.805], [4.649, 7.053, 7.96], [6.366, 4.561, 10.847], [0.482, 3.892, 8.91], [4.383, 0.267, 8.087], [9.777, 4.102, 7.045], [0.674, 10.049, 6.646], [10.267, 10.628, 3.686], [7.314, 3.476, 5.454], [8.914, 3.235, 9.422], [6.108, 1.919, 3.755], [4.74, 10.5, 3.292], [6.138, 8.074, 3.36], [4.583, 2.987, 5.99], [6.72, 0.01, 5.944], [4.714, 2.263, 9.863], [6.694, 9.216, 8.153], [6.011, 7.252, 10.705], [2.721, 0.978, 5.436], [2.564, 9.427, 8.092], [7.043, 1.985, 7.755], [6.883, 8.126, 5.864], [7.012, 0.205, 9.804], [5.765, 4.196, 2.33], [0.307, 5.608, 2.963], [5.74, 4.223, 8.057], [2.925, 2.418, 7.749], [2.099, 7.539, 0.727], [4.476, 1.269, 1.225], [6.903, 2.158, 0.915], [0.832, 0.206, 1.616], [10.423, 7.3, 7.126], [9.086, 0.275, 1.111], [1.108, 4.747, 0.48], [4.278, 9.056, 5.822], [10.877, 1.977, 10.989], [8.62, 8.277, 9.377], [0.139, 9.148, 9.964], [8.259, 5.951, 6.04], [1.75, 6.838, 8.327], [9.402, 0.599, 9.035], [0.948, 8.243, 4.431], [9.138, 2.121, 3.644], [10.823, 6.213, 9.776], [3.672, 5.258, 10.119], [0.682, 2.182, 6.397], [0.914, 0.93, 8.733], [9.268, 3.244, 1.192], [8.105, 5.4, 3.116], [9.054, 9.525, 6.803], [1.541, 4.905, 6.151], [5.577, 5.698, 4.83], [8.137, 8.6, 0.86], [9.117, 1.26, 6.494], [4.701, 9.295, 9.872], [2.613, 0.199, 10.572], [7.494, 10.645, 3.449], [0.829, 2.815, 3.004], [8.966, 5.71, 0.38], [9.023, 8.244, 4.064], [2.824, 6.369, 2.995], [7.485, 6.024, 8.441], [3.187, 3.499, 1.265]], "Sr": [[3.404, 6.702, 5.511], [9.904, 4.311, 4.474], [2.258, 2.795, 10.062], [2.738, 0.862, 3.002], [4.544, 7.949, 1.551]]}}, "structure_relaxed_by_dft": {"cubic_cell_side_angstrom": 10.924, "positions_angstrom": {"Hf": [[4.555, 8.961, 7.757], [5.819, 9.587, 4.68], [7.752, 10.923, 7.662], [1.032, 7.339, 2.645], [7.603, 4.403, 1.388], [4.688, 0.255, 10.309], [2.224, 0.363, 7.186], [1.927, 4.365, 2.488], [5.518, 5.799, 9.264], [1.998, 6.144, 10.236], [8.125, 7.633, 7.257], [7.614, 4.26, 7.27], [6.784, 8.934, 10.202], [6.355, 0.648, 2.132], [7.607, 1.578, 4.998], [8.45, 1.516, 10.571], [10.187, 4.28, 10.566], [5.333, 3.847, 4.224], [0.236, 5.352, 7.501], [5.015, 2.279, 7.687], [2.429, 2.939, 5.734], [4.926, 3.319, 0.578], [10.291, 1.391, 2.309], [10.292, 2.051, 7.804], [10.37, 9.298, 5.133], [7.241, 6.683, 4.348], [8.596, 9.25, 2.602], [9.644, 7.566, 10.826], [0.795, 10.818, 10.663], [0.722, 8.509, 8.067]], "O": [[3.221, 3.683, 3.936], [10.384, 8.266, 1.68], [5.943, 10.07, 0.801], [4.548, 6.996, 7.918], [6.364, 4.564, 10.696], [0.45, 3.808, 8.833], [4.335, 0.269, 8.01], [9.669, 3.985, 6.956], [0.652, 9.957, 6.635], [10.062, 10.504, 3.617], [7.164, 3.582, 5.341], [8.862, 3.196, 9.38], [5.974, 1.953, 3.68], [4.786, 10.318, 3.131], [6.643, 8.246, 3.147], [4.503, 3.12, 5.929], [6.454, 0.093, 5.999], [4.698, 2.287, 9.718], [6.645, 9.114, 8.074], [5.921, 7.21, 10.655], [2.773, 0.953, 5.337], [2.538, 9.33, 8.068], [7.045, 2.073, 7.507], [6.758, 8.069, 5.792], [6.901, 0.269, 9.667], [5.652, 4.262, 2.235], [0.254, 5.58, 2.877], [5.666, 4.203, 7.969], [2.898, 2.404, 7.655], [2.068, 7.495, 0.687], [4.672, 1.33, 1.186], [6.915, 2.328, 0.876], [0.859, 0.06, 1.724], [10.328, 7.222, 7.061], [8.569, 0.3, 1.372], [1.133, 4.675, 0.447], [4.201, 8.994, 5.746], [10.598, 1.597, 0.086], [8.597, 8.235, 9.262], [0.172, 9.0, 9.927], [8.198, 5.911, 5.994], [1.764, 6.706, 8.207], [9.278, 0.582, 8.926], [1.03, 8.199, 4.423], [8.959, 2.113, 3.664], [10.77, 6.158, 9.679], [3.706, 5.086, 10.162], [0.731, 1.983, 6.388], [0.926, 0.873, 8.758], [9.29, 3.24, 1.211], [8.029, 5.329, 3.084], [8.939, 9.46, 6.704], [1.43, 4.808, 6.024], [5.433, 5.824, 4.6], [8.084, 8.505, 0.802], [9.065, 1.16, 6.386], [4.683, 9.243, 9.794], [2.71, 0.25, 10.632], [7.429, 10.664, 3.68], [0.742, 2.746, 3.038], [8.888, 5.688, 0.365], [9.061, 8.036, 4.18], [2.777, 6.27, 2.923], [7.424, 5.993, 8.384], [3.061, 3.268, 1.28]], "Sr": [[3.256, 6.677, 5.5], [9.819, 4.261, 4.388], [2.223, 2.704, 9.94], [2.896, 0.938, 2.856], [4.578, 8.009, 1.63]]}}, "run_times": ["melt and quench on the learned potential PET-MAD-S 1.6 (with VASP's single points, to correct its pressure), 6 runs (99 to 102 atoms): 3,892 to 6,742 s each on 4 vCPUs (AMD EPYC, Intel Xeon).", "r²SCAN+rVV10 relaxation in VASP, 6 runs (99 to 102 atoms): 213 to 1,034 s each on 16 vCPUs (AMD EPYC, Intel Xeon).", "r²SCAN response to a field in VASP, 4 runs (99 to 102 atoms): 940 to 4,740 s each on 16 vCPUs (AMD EPYC, Intel Xeon).", "r²SCAN+rVV10 force constants in VASP, 4 runs (99 to 102 atoms): 525 to 1,804 s each on 16 vCPUs (AMD EPYC, Intel Xeon).", "r²SCAN+rVV10 elastic constants in VASP, 6 runs (99 to 102 atoms): 926 to 1,604 s each on 16 vCPUs (AMD EPYC, Intel Xeon).", "HSE06 levels in VASP, 4 runs (99 to 102 atoms): 108 to 294 s each on 16 vCPUs (AMD EPYC, Intel Xeon).", "r²SCAN optical spectrum in VASP, 4 runs (99 to 102 atoms): 468 to 773 s each on 16 vCPUs (AMD EPYC, Intel Xeon)."]}